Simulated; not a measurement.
{"formula": "Ca2AgGa7", "space_group": "P-4m2", "property": "relaxed structure and formation energy", "method": {"name": "r²SCAN", "program": "dft", "known_error": "On alloys and other crystals with few anions or none in our tests, it missed measured formation enthalpies by 0.05 eV per atom and volumes by 1.5% on average. Its competing phases and elements may have used any of our builds. Put on one zero, their energies agreed within 0.13 meV per atom in nine of ten, but about one magnetic run in fifty ended in another state."}, "notes": ["A learned potential took the relaxation's first steps, and DFT finished it. No distortion of lower symmetry was looked for, except any that an order of spins or orbitals brings, so the crystal may be unstable against one.", "The hull is built from a list of measured and predicted phases of these elements, in the same method. Most of those were relaxed by a learned potential and then loosely by DFT, which in a few left the potential's cell as it was.", "In our tests the cohesive energies of 22 transition metals missed by 0.4 eV per atom on average, and a compound carries its elements' errors in proportion.", "The states at the Fermi level are averaged over about 0.1 eV.", "A label such as Ga1 counts that element's sites, in the structure's order.", "The formation energy is relative to fcc Ca, fcc Ag and α-Ga.", "The relaxed crystal is itself among the listed phases, one from the Materials Project."], "structure": {"cell": {"a": 4.254, "c": 10.939}, "sites": [["Ca", "2g", 0, 0.5, 0.2491], ["Ag", "1a", 0, 0, 0], ["Ga", "1b", 0.5, 0.5, 0], ["Ga", "1c", 0.5, 0.5, 0.5], ["Ga", "1d", 0, 0, 0.5], ["Ga", "2g", 0, 0.5, 0.6368], ["Ga", "2g", 0, 0.5, 0.8619]], "relaxed_in": "r²SCAN", "before_relaxation": {"source": "a calculated one from the Materials Project", "space_group": "P-4m2", "cell": {"a": 4.244, "c": 10.978}, "sites": [["Ca", "2g", 0, 0.5, 0.2499], ["Ag", "1a", 0, 0, 0], ["Ga", "1b", 0.5, 0.5, 0], ["Ga", "1c", 0.5, 0.5, 0.5], ["Ga", "1d", 0, 0, 0.5], ["Ga", "2g", 0, 0.5, 0.6369], ["Ga", "2g", 0, 0.5, 0.8616]]}}, "values": {"formation_energy_eV_per_atom": -0.415, "energy_above_hull_meV_per_atom": 0, "cohesive_energy_eV_per_atom": 3.11, "band_gap_eV": 0.0, "states_at_fermi_level_per_eV_per_atom": 0.23, "unenhanced_sommerfeld_coefficient_mJ_per_K2_per_mol_of_atoms": 0.54, "density_g_per_cm3": 5.67, "volume_Å3_per_atom": 19.8, "magnetic_order": "none", "dimensions_of_bonding": 3, "is_polar": false, "nearest_neighbours_Å": {"Ga–Ga": 2.46, "Ag–Ga": 2.61, "Ca–Ga": 3.24}, "neighbours": {"Ca": "14 Ga at 3.24 to 3.47 Å and 2 Ag at 3.46 Å", "Ag": "8 Ga (4 at 2.61 and 4 at 3.01 Å) and 4 Ca at 3.46 Å [distorted cuboctahedron]", "Ga1": "4 Ga at 2.61 Å, 4 Ag at 3.01 Å and 4 Ca at 3.46 Å [distorted cuboctahedron]", "Ga2 and Ga3": "8 Ga (4 at 2.60 and 4 at 3.01 Å) and 4 Ca at 3.47 Å [distorted cuboctahedron]", "Ga4": "5 Ga (1 at 2.46 and 4 at 2.60 Å) and 4 Ca at 3.26 Å", "Ga5": "3 Ga (1 at 2.46 and 2 at 2.61 Å), 2 Ag at 2.61 Å and 4 Ca at 3.24 Å"}, "lowest_mixture_of_other_formulas": [{"formula": "CaGa4", "space_group": "I4/mmm", "share_of_atoms": 0.625, "formation_energy_eV_per_atom": -0.422, "structure_is_from": "the Materials Project"}, {"formula": "Ca3Ag3Ga8", "space_group": "Immm", "share_of_atoms": 0.35, "formation_energy_eV_per_atom": -0.429, "structure_is_from": "OQMD"}, {"formula": "Ag", "share_of_atoms": 0.025}], "energy_above_that_mixture_meV_per_atom": -2}, "notes_on_the_results": {"notes": ["Another structure of this formula, one built by analogy with a form of Ca₂AuGa₇, in space group P4mm, lies 5 meV per atom above the crystal, which counts as a tie, and has nearly the same volume.", "No moments survive from a start with parallel spins."]}, "run_times": {"relaxation_and_ground_state": ["The learned potential PET-MAD, first guess at the structure, which DFT may not use (10 atoms): 10 s on 4 vCPUs (AMD EPYC).", "r²SCAN single point, 3 runs (10 atoms): from 9 s (64 k-points, spin-polarised) to 14 s (192 k-points, light settings) on 4 vCPUs, summing to 35 s.", "r²SCAN single point (10 atoms, 432 k-points): 9 s on 16 vCPUs (AMD EPYC).", "r²SCAN relaxation (10 atoms, 196 k-points, 6 steps): 35 s on 4 vCPUs (Intel Xeon 6975P-C).", "r²SCAN single point with band energies (10 atoms, 256 k-points, bands at 121 k-points): 84 s on 4 vCPUs (Intel Xeon Platinum 8259CL).", "Together these used 13 vCPU-minutes."]}}